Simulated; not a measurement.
{"material": "amorphous SiO₂/largely crystalline HfO₂ with an oxide layer of 75% Dy and 25% Na", "family": "dipole layers between amorphous silica and largely crystalline hafnia", "design": {"dopant": "Na", "codopant": "Dy", "share": 75}, "added_cations_1e14_per_cm2": {"Dy": 5.44, "Na": 1.81}, "method": "Learned potentials made this structure. NEP89 quenched the two films, and PET-MAD relaxed them, and then, with every mass set to 25 u, melted the middle of the stack at 5000 K, held it at 3200 K for 4.5 ps, cooled it to 1400 K in 9 ps and then to 100 K, and relaxed it. r²SCAN in our DFT code at 500 eV (PAW, Γ point, dipole correction) then relaxed it for up to 12 steps, towards 0.12 eV/Å. Atoms tagged 0 stayed where the potentials put them, and those tagged 2 moved as one body. The undoped stacks' and crystalline oxides' values were calculated beforehand in our DFT code, with the same PAW files. A threshold shift is the vacuum step of a blank, which is the same stack with a layer of HfO₂, less this stack's. The learned potential is poor for open 4f shells, so it melted Y in place of Dy, and only the DFT relaxation tells the two apart. There Dy is trivalent, with its 4f electrons held in the core, so their levels are left out of the gap.", "check_against_measurements": "This method missed its check: for six elements, differences between mean shifts were 0.32 V off, where 0.25 was allowed and predicting no change gives 0.44. That supports a large change's direction, and not its size. The other quantities are unchecked. Measured with Dy alone, in other stacks: about −0.25 V from a 1 nm cap, of which an unknown share reached the interface (Van Elshocht et al., Journal of Vacuum Science and Technology B 27, 209, 2009). No measured shift was compared for Na.", "limits": "There is no silicon channel, gate metal or fixed charge, and the layer was put at the interface by hand. The potentials have no explicit long-range electrostatics. PET-MAD's energies favour large dipoles more than r²SCAN's do, so it probably exaggerates differences between layers. The slab's free faces can set its gap. The melt's height is fixed by an assumed volume for each oxide, which the added thickness mostly repeats.", "note": "This is one small glass. Its step scatters from glass to glass by 0.6 to 1.2 V, depending on the layer, so only the mean of many is a prediction. A state's shares are as our DFT code divides it among the atoms, and another division would give other shares.", "caution": "Some of these results are doubtful; see the notes after them.", "zero_of_the_shifts": "The blank only adds HfO₂ to HfO₂, which should shift nothing, yet its vacuum step lies 0.26 ± 0.05 V from that of the stack with no layer, for an unknown cause. So the zero of these shifts is unsure by about that much, and those from the blank were mostly more negative than the measured ones.", "threshold_shift_of_all_cells_V": {"mean": -0.84, "standard_error": 0.089, "cells": 127, "mean_from_the_stack_with_no_layer": -0.579}, "r2SCAN": {"vacuum_step_hafnia_less_silica_eV": -1.303, "slab_gap_eV": 3.806, "highest_filled_state_shares": {"O": 0.94, "Si": 0.0, "Hf": 0.03, "Na": 0.0, "Dy": 0.02}, "lowest_empty_state_shares": {"O": 0.4, "Si": 0.0, "Hf": 0.6, "Na": 0.0, "Dy": 0.0}, "threshold_shift_V": -1.083, "largest_force_left_eV_per_angstrom": 0.106, "dopants": {"Dy": {"effective_coordination_number": 5.37, "oxygen_bond_angstrom": 2.255, "share_of_its_oxygens_on_Si": 0.41, "share_of_its_oxygens_on_Hf": 0.69}, "Na": {"effective_coordination_number": 3.38, "oxygen_bond_angstrom": 2.281, "share_of_its_oxygens_on_Si": 1.0, "share_of_its_oxygens_on_Hf": 0.0}}, "Si_O_Si_bridges": 41, "oxygens_on_one_Si": 14, "O_O_bonds": 0}, "structure_from_the_learned_potentials": {"cell_angstrom": [10.5, 10.5, 29.0], "elements": "O Si Si Si O O O Si O O O Si Si O Si O Si Si Si O Si O O Si O O O Si Si O O O O O Si O O Si O O Si O O O O Si O O Si O O O O Si O Si O O O Si Si O O Si O O O O O O O O Hf O O Hf O O O O Hf O O Hf Hf O Hf O O O Hf O Hf O O O O O Hf O Hf O O O Hf O O Hf O O Hf Hf O O Hf O O O O Hf Hf O O O O Hf O Hf O O Hf O O O Hf O O O Hf O Hf O O Hf O O Na Na Dy O O O Dy Dy O Dy O O O O Dy Dy", "tags": "111000111110010001101110010110011100010110000011001010110000011100100001212122111212211222111112212121112212111121222211221111222212112222221121111111111111111111", "positions_angstrom": [[2.956, 4.935, 12.055], [6.838, 5.704, 11.742], [6.335, 7.46, 9.252], [1.159, 3.825, 6.067], [6.919, 7.622, 6.083], [6.469, 1.469, 6.304], [10.06, 4.228, 10.057], [8.825, 3.604, 10.962], [7.864, 0.505, 11.308], [7.664, 2.799, 10.154], [5.474, 8.585, 10.011], [8.874, 3.632, 6.393], [10.361, 4.846, 8.568], [5.319, 10.448, 18.42], [3.841, 4.795, 5.871], [1.033, 4.197, 7.654], [7.846, 0.888, 6.982], [7.177, 1.216, 9.97], [4.636, 10.012, 10.108], [4.77, 3.497, 5.472], [6.905, 6.808, 14.479], [10.066, 1.001, 10.153], [0.071, 7.899, 11.903], [8.081, 8.376, 6.967], [1.217, 0.791, 8.304], [6.842, 6.913, 12.805], [1.856, 8.238, 7.485], [4.773, 0.901, 17.153], [0.592, 10.429, 9.499], [8.982, 2.022, 6.686], [10.392, 9.069, 8.937], [8.105, 7.792, 14.869], [0.333, 8.51, 15.345], [10.149, 10.429, 12.598], [2.26, 1.358, 7.201], [3.602, 4.779, 7.47], [3.718, 9.927, 8.695], [9.405, 0.967, 11.627], [2.317, 4.683, 5.279], [9.429, 2.554, 12.104], [4.171, 3.98, 11.584], [7.567, 8.204, 8.526], [1.594, 2.268, 6.053], [10.159, 4.002, 5.441], [4.715, 6.122, 5.55], [6.066, 3.047, 6.355], [6.919, 6.372, 10.281], [5.626, 0.837, 9.907], [0.318, 7.854, 7.96], [0.245, 6.421, 8.734], [1.475, 9.934, 10.766], [8.157, 9.908, 6.426], [4.099, 2.676, 12.552], [4.162, 3.597, 8.413], [7.283, 5.223, 14.661], [1.836, 8.773, 14.909], [7.372, 3.883, 5.831], [3.384, 2.216, 8.014], [7.768, 0.681, 8.567], [3.17, 9.232, 7.318], [5.41, 7.195, 6.559], [4.071, 3.818, 9.973], [8.242, 4.813, 11.883], [0.808, 9.26, 12.122], [5.585, 6.609, 8.074], [2.811, 0.039, 6.425], [4.067, 10.192, 11.575], [9.612, 7.793, 6.84], [8.996, 4.578, 7.715], [4.389, 8.449, 6.627], [5.712, 3.369, 7.927], [3.18, 0.696, 17.722], [4.129, 0.013, 23.292], [7.783, 3.305, 18.154], [5.601, 0.014, 21.908], [3.596, 0.207, 19.665], [2.836, 8.771, 23.665], [8.121, 7.012, 21.713], [2.426, 10.165, 15.47], [9.426, 9.213, 19.824], [1.732, 1.425, 16.306], [8.124, 3.513, 21.714], [1.951, 9.126, 19.811], [4.129, 3.514, 23.295], [6.713, 5.266, 22.199], [4.106, 2.071, 19.902], [0.749, 4.619, 16.879], [5.596, 7.015, 21.905], [0.03, 1.763, 23.716], [0.029, 8.765, 23.718], [8.91, 1.736, 17.079], [0.267, 7.32, 18.52], [9.033, 3.516, 19.712], [9.319, 1.434, 19.329], [7.858, 7.26, 18.328], [2.876, 0.015, 21.707], [5.277, 8.762, 23.721], [0.275, 3.628, 18.696], [9.381, 3.513, 23.296], [1.743, 5.316, 20.109], [1.462, 5.268, 22.194], [6.777, 1.851, 20.17], [1.97, 9.232, 13.268], [2.259, 1.997, 14.461], [1.466, 1.766, 22.192], [0.345, 7.017, 21.903], [5.811, 5.649, 17.433], [6.716, 1.764, 22.201], [8.199, 10.383, 17.222], [0.343, 0.337, 17.419], [5.681, 3.349, 19.343], [5.983, 6.788, 19.074], [5.601, 3.515, 21.908], [10.479, 2.576, 16.087], [1.465, 8.766, 22.191], [0.35, 0.015, 21.902], [0.027, 5.265, 23.718], [5.274, 5.265, 23.721], [4.112, 7.446, 18.439], [2.444, 3.471, 19.379], [9.379, 7.014, 23.295], [8.127, 0.008, 21.715], [4.253, 4.731, 15.457], [2.337, 3.12, 17.329], [2.237, 5.935, 17.392], [0.311, 0.044, 19.353], [2.874, 3.516, 21.711], [9.384, 0.012, 23.294], [8.087, 5.266, 23.669], [8.09, 1.766, 23.67], [9.194, 7.168, 19.777], [2.834, 5.27, 23.664], [4.891, 0.76, 15.575], [5.341, 2.41, 17.531], [6.714, 8.764, 22.198], [2.869, 7.024, 21.709], [0.348, 3.516, 21.903], [2.837, 1.767, 23.664], [4.126, 7.016, 23.293], [5.277, 1.764, 23.721], [2.179, 6.991, 19.119], [9.47, 5.287, 16.479], [8.087, 8.764, 23.671], [4.107, 6.501, 16.365], [2.841, 7.56, 15.224], [1.661, 1.491, 20.024], [8.547, 8.516, 12.718], [1.216, 6.139, 11.313], [9.205, 8.199, 16.616], [6.503, 8.557, 20.125], [0.918, 4.674, 14.827], [9.473, 5.319, 20.229], [2.788, 4.039, 14.049], [7.452, 10.378, 19.357], [5.548, 7.255, 15.185], [9.244, 4.125, 14.642], [7.925, 2.58, 15.539], [6.627, 5.141, 20.077], [5.614, 4.702, 11.884], [4.098, 4.548, 19.256], [3.683, 0.575, 13.588], [6.253, 3.934, 16.131]]}, "structure_after_r2SCAN": {"cell_angstrom": [10.5, 10.5, 29.0], "elements": "O Si Si Si O O O Si O O O Si Si O Si O Si Si Si O Si O O Si O O O Si Si O O O O O Si O O Si O O Si O O O O Si O O Si O O O O Si O Si O O O Si Si O O Si O O O O O O O O Hf O O Hf O O O O Hf O O Hf Hf O Hf O O O Hf O Hf O O O O O Hf O Hf O O O Hf O O Hf O O Hf Hf O O Hf O O O O Hf Hf O O O O Hf O Hf O O Hf O O O Hf O O O Hf O Hf O O Hf O O Na Na Dy O O O Dy Dy O Dy O O O O Dy Dy", "tags": "111000111110010001101110010110011100010110000011001010110000011100100001212122111212211222111112212121112212111121222211221111222212112222221121111111111111111111", "positions_angstrom": [[2.876, 4.894, 12.014], [6.773, 5.71, 11.738], [6.344, 7.449, 9.252], [1.159, 3.825, 6.067], [6.919, 7.622, 6.083], [6.469, 1.469, 6.304], [10.032, 4.228, 10.054], [8.776, 3.61, 10.927], [7.787, 0.539, 11.281], [7.616, 2.825, 10.108], [5.48, 8.577, 9.993], [8.874, 3.632, 6.393], [10.361, 4.846, 8.568], [4.941, 10.399, 18.262], [3.841, 4.795, 5.871], [1.033, 4.197, 7.654], [7.846, 0.888, 6.982], [7.128, 1.237, 9.938], [4.64, 9.995, 10.083], [4.77, 3.497, 5.472], [6.604, 6.789, 14.423], [10.011, 1.004, 10.122], [0.011, 7.889, 11.762], [8.081, 8.376, 6.967], [1.217, 0.791, 8.304], [6.775, 6.965, 12.751], [1.856, 8.238, 7.485], [4.42, 0.829, 16.982], [0.555, 10.448, 9.475], [8.982, 2.022, 6.686], [10.392, 9.069, 8.937], [7.711, 7.77, 15.028], [-0.058, 8.476, 14.985], [10.077, 10.403, 12.54], [2.26, 1.358, 7.201], [3.602, 4.779, 7.47], [3.718, 9.927, 8.695], [9.33, 0.949, 11.586], [2.317, 4.683, 5.279], [9.362, 2.544, 12.07], [4.121, 3.958, 11.587], [7.567, 8.204, 8.526], [1.594, 2.268, 6.053], [10.159, 4.002, 5.441], [4.715, 6.122, 5.55], [6.066, 3.047, 6.355], [6.896, 6.323, 10.257], [5.584, 0.849, 9.866], [0.318, 7.854, 7.96], [0.245, 6.421, 8.734], [1.452, 9.979, 10.734], [8.157, 9.908, 6.426], [3.989, 2.633, 12.521], [4.162, 3.597, 8.413], [6.974, 5.192, 14.493], [1.518, 8.648, 14.745], [7.372, 3.883, 5.831], [3.384, 2.216, 8.014], [7.768, 0.681, 8.567], [3.17, 9.232, 7.318], [5.41, 7.195, 6.559], [4.059, 3.815, 9.97], [8.177, 4.787, 11.895], [0.728, 9.252, 12.013], [5.585, 6.609, 8.074], [2.811, 0.039, 6.425], [4.043, 10.142, 11.534], [9.612, 7.793, 6.84], [8.996, 4.578, 7.715], [4.389, 8.449, 6.627], [5.712, 3.369, 7.927], [2.823, 0.657, 17.531], [3.709, -0.029, 23.051], [7.362, 3.261, 17.908], [5.182, -0.028, 21.666], [3.206, 0.165, 19.474], [2.417, 8.728, 23.423], [7.702, 6.97, 21.472], [2.122, 9.954, 15.456], [9.01, 9.162, 19.541], [1.357, 1.245, 16.098], [7.705, 3.471, 21.473], [1.548, 9.068, 19.593], [3.71, 3.472, 23.054], [6.294, 5.224, 21.957], [3.706, 2.029, 19.698], [0.365, 4.456, 16.6], [5.177, 6.972, 21.664], [-0.39, 1.721, 23.474], [-0.39, 8.723, 23.476], [8.506, 1.742, 16.839], [-0.127, 7.295, 18.268], [8.608, 3.457, 19.477], [8.942, 1.385, 19.106], [7.502, 7.241, 18.101], [2.456, -0.028, 21.465], [4.857, 8.72, 23.479], [-0.14, 3.534, 18.462], [8.962, 3.471, 23.054], [1.317, 5.261, 19.874], [1.043, 5.226, 21.952], [6.395, 1.836, 19.932], [1.867, 9.186, 13.167], [1.985, 1.796, 14.287], [1.047, 1.723, 21.95], [-0.074, 6.975, 21.661], [5.467, 5.599, 17.221], [6.297, 1.722, 21.959], [7.768, 10.413, 17.015], [-0.064, 0.092, 17.197], [5.247, 3.314, 19.111], [5.623, 6.772, 18.828], [5.182, 3.472, 21.667], [10.118, 2.36, 15.807], [1.046, 8.724, 21.949], [-0.069, -0.027, 21.66], [-0.392, 5.223, 23.476], [4.855, 5.223, 23.48], [3.717, 7.363, 18.205], [2.014, 3.416, 19.133], [8.959, 6.972, 23.053], [7.708, -0.034, 21.473], [3.898, 4.584, 15.314], [1.907, 2.988, 17.082], [1.82, 5.805, 17.188], [-0.084, -0.016, 19.151], [2.454, 3.474, 21.47], [8.964, -0.031, 23.053], [7.668, 5.224, 23.427], [7.67, 1.724, 23.428], [8.815, 7.1, 19.545], [2.414, 5.228, 23.423], [4.633, 0.581, 15.432], [4.943, 2.357, 17.306], [6.295, 8.722, 21.957], [2.45, 6.981, 21.467], [-0.071, 3.474, 21.661], [2.418, 1.725, 23.422], [3.706, 6.974, 23.052], [4.858, 1.722, 23.479], [1.783, 6.912, 18.871], [9.028, 4.893, 16.269], [7.668, 8.721, 23.43], [3.726, 6.363, 16.176], [2.401, 7.347, 15.038], [1.267, 1.438, 19.784], [8.786, 8.309, 13.129], [1.281, 6.204, 11.249], [8.96, 8.476, 16.576], [6.106, 8.528, 19.897], [0.543, 4.523, 14.563], [9.069, 5.253, 19.997], [2.471, 3.868, 13.9], [7.061, 10.363, 19.152], [5.134, 7.139, 14.954], [8.882, 3.974, 14.338], [7.53, 2.471, 15.268], [6.198, 5.114, 19.84], [5.554, 4.695, 11.891], [3.659, 4.489, 18.973], [3.536, 0.468, 13.495], [5.951, 3.892, 15.944]]}, "notes_on_the_results": {"known_limit": "Where our DFT code holds a lanthanide's 4f shell in the core, it uses pslibrary's PAW files with an added f projector. That projector was set by agreement with VASP, so a repeat in VASP isn't wholly independent. "}, "run_times": ["melt and quench of 2 cells with the learned potential PET-MAD, 64 runs (162 atoms): 2,286 to 7,151 s each on 4 vCPUs (AMD EPYC, Intel Xeon).", "r²SCAN relaxation in our DFT code, 127 runs (162 atoms): 120 to 1,140 s each on 16 vCPUs (AMD EPYC, Intel Xeon).", "HSE06 single point in our DFT code, 4 runs (162 atoms): 818 to 1,476 s each on 16 vCPUs (Intel Xeon)."]}